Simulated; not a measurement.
{"formula": "CeOsGe3", "space_group": "I4mm", "property": "electric field gradients and quadrupole couplings", "method": {"name": "r²SCAN", "program": "dft", "known_error": "These runs use the DFT code's usual PAW data, as the ground state did."}, "notes": ["The gradients are for atoms at rest. Vzz is the tensor's principal value of largest size. A coupling is the size of eQVzz/h, for the isotope's tabulated quadrupole moment Q (Stone, IAEA, INDC(NDS)-0833, 2021). A site's number counts its element's sites in the structure's order.", "Spin–orbit coupling is left out, which can move the gradients at and beside Ce and Os. In our tests it moved some heavy elements' by next to nothing, and Bi's in Bi₂Se₃ by over half.", "We haven't compared a gradient at Os with measurement, so the known error doesn't cover it.", "The gradients are those of the magnetic state, whose order, uneven filling of the orbitals or slight distortion can give a site a gradient or an asymmetry that the structure's symmetry forbids. Where it makes a site's atoms differ, the largest is given. An NQR line leaves out the hyperfine field of that order, which would split it.", "The remaining notes are on the crystal's structure and ground state.", "r²SCAN leaves the 4f electron of trivalent Ce at the Fermi level, which can make an insulator a metal. A partly filled 4f shell has several states in r²SCAN, and a calculation can end in one that is up to 0.1 eV per atom above the lowest.", "r²SCAN can give a metal moments that are too large, or that the real one lacks, and can choose the wrong order."], "caution": "Some of these results are doubtful; see the notes after them.", "structure": {"cell": {"a": 4.41, "c": 10.154}, "sites": [["Ce", "2a", 0, 0, 0], ["Os", "2a", 0, 0, 0.3376], ["Ge", "2a", 0, 0, 0.5703], ["Ge", "4b", 0, 0.5, 0.2356]], "relaxed_in": "r²SCAN", "starting_structure": "a calculated one, made by putting other elements into a structure from the Materials Project or the Crystallography Open Database and relaxing it with the learned potential PET-OMat"}, "values": {"sites": {"Ce": {"Vzz_1e21_V_per_m2": null}, "Os": {"Vzz_1e21_V_per_m2": -5.07, "asymmetry": 0.07, "Vzz_axis": "along c (towards a neighbouring Ge)", "isotope": "189Os", "quadrupole_coupling_size_MHz": 105, "highest_NQR_line_MHz": 52.8}, "Ge1": {"Vzz_1e21_V_per_m2": -12.2, "asymmetry": 0.01, "isotope": "73Ge", "quadrupole_coupling_size_MHz": 57.8, "highest_NQR_line_MHz": 9.63}, "Ge2": {"Vzz_1e21_V_per_m2": 20.9, "asymmetry": 0.4, "isotope": "73Ge", "quadrupole_coupling_size_MHz": 99.1, "highest_NQR_line_MHz": 16.3}}}, "ground_state": {"method": "r²SCAN", "program": "dft", "energy_above_hull_meV_per_atom": 0, "magnetic_order": "antiferromagnetic"}, "notes_on_the_results": {"notes": ["In 10²¹ V/m², Vzz comes out as +0.71 (asymmetry 0.08) at Ce. That isn't given as a value, since the f shell may be partly filled, and this calculation can't be relied on for which of its orbitals are filled.", "By Löwdin's projections in the DFT code, Os's d orbitals hold 7.22 electrons, and dxy + dx²−y² − (dxz + dyz)/2 − dz² is −0.04, with z along the axis of Vzz. These counts move charge from anions to cations, so they compare only between sites with like neighbours, and to about 0.03 electron. A positive imbalance makes Vzz more positive, but uneven p orbitals, which aren't counted, often outweigh it.", "At Ge1 and Ge2, a coarser mesh of k-points may change the gradient by up to a quarter, or by 0.04 × 10²¹ V/m² where it is small."]}, "run_times": {"this_property": ["r²SCAN single point with electric field gradients, 3 runs (10 atoms, 2,304 k-points, spin-polarised): 5.0 to 8.6 min each on 16 vCPUs (Intel Xeon), summing to 21 min.", "r²SCAN single point with electric field gradients on a coarser k-mesh as a check (10 atoms, 960 k-points, spin-polarised): 3.5 min on 16 vCPUs (Intel Xeon).", "r²SCAN single point (10 atoms, 512 k-points, spin-polarised): 5.0 min on 16 vCPUs (Intel Xeon).", "Together these used 7.9 vCPU-hours."]}}